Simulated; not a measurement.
{"reaction": "BH2(SiH3) → BH(SiH3) + H", "what": "Loss of H from (silyl)borane as a radical, in the gas", "ligands": {"SiH3": "silyl"}, "about": "Each species is calculated as one uncharged molecule in vacuum, in its lowest form found, whatever its form in a real solid, liquid or vapour. Molecules are chosen to fill series, and some have never been made.", "series": ["Loss of H from MH2(SiH3) as a radical, in the gas", "Loss of X from B(SiH3)X2 as a radical, in the gas", "Loss of H from BH2Z as a radical, in the gas"], "method": {"program": "The DFT code, in Gaussian basis sets, with all electrons and scalar relativity (X2C).", "structures": "Shapes, conformers and spins were searched with the learned potential OrbMol-v2. The lowest few of each spin were then relaxed in PBE0-D3(BJ), which also gave the harmonic vibrations. That used x2c-TZVPPall on C and H, and the energies' basis on other atoms.", "energies": "Single points on those structures, each with a search for lower electronic states, in x2c-TZVPPall (quadruple zeta from K on) with added diffuse functions, and with no counterpoise correction. Open shells are unrestricted, and so is a singlet where that lowers it. Each species has the spin that is lowest in ωB97M-V, which is the main method. ωB97M(2) is a double hybrid.", "CCSD(T)": "On restricted Hartree–Fock orbitals, in x2c-TZVPPall, plus MP2's change on going to x2c-QZVPPall with added diffuse functions. Hf to Hg instead have cc-pwCVTZ-PP and cc-pwCVQZ-PP, with core potentials. The valence is correlated, with any shells just under it, and the rest is frozen. It isn't extrapolated to a complete basis.", "thermal_terms": "An ideal gas at 1 bar, of rigid rotors with PBE0-D3(BJ)'s unscaled harmonic vibrations. The entropy of modes under about 100 cm⁻¹ is damped by Grimme's formula. Only one conformer counts, so entropies and free energies of floppy molecules are rough. All the methods share these terms, and the spin–orbit shift.", "charges_and_bond_orders": "Intrinsic charges and spin populations come from the DFT code's own form of intrinsic atomic orbitals, and bond orders are Wiberg–Mayer indices in similar orbitals.", "spin_orbit_coupling": "Only degenerate radicals' first-order lowering is counted, from their PBE0 orbitals, or for a free atom from the DFT code's built-in PBE atom."}, "check_against_measurements": "This reaction counts as unchecked, as the check had too few cases like it. On 36 measured main-group bond enthalpies (nearly all to H, halogens or alkyls, and none of them to Ga or In), ωB97M-V is off by a mean of 10 kJ/mol (3.1%), and passes the marks that were set beforehand.", "check_of_the_search": "Of 139 random reactions that were searched again, with 2.5 times the effort and other random starts, 0 of 263 species and 2 of 32 saddles came out over 4 kJ/mol lower. The largest fall in a barrier was 41 kJ/mol (13%). The reaction enthalpies moved by a mean of 0.1 kJ/mol (0.04%). That leaves out 1 whose repeat hadn't ended.", "products_less_reactants": {"enthalpy_at_298_K_kJ_per_mol": {"ωB97M-V": 425.7, "PBE0-D3(BJ)": 406.7, "r²SCAN-D4": 403.8, "ωB97M(2)": 424.6, "CCSD(T)": 421.4}, "agreement": "The 5 values agree on its sign. They span 22 kJ/mol, or 5% of ωB97M-V's.", "its_parts_kJ_per_mol": {"ωB97M-V electronic energy": 447.6, "spin–orbit shift": 0.0, "PBE0-D3(BJ) zero-point energy": -27.4, "heating to 298 K": 5.5}, "PBE0-D3(BJ)_entropy_at_298_K_J_per_mol_K": 113, "ωB97M-V_Gibbs_energy_at_1_bar_kJ_per_mol": {"298 K": 392, "500 K": 368, "700 K": 342}, "D3(BJ)_dispersion's_part_of_PBE0's_value_kJ_per_mol": 0.7}, "the_broken_bond_in_PBE0-D3(BJ)": {"ligand": "H", "distances_Å": {"B–H": 1.195}, "bond_order": 0.99, "relaxed_force_constant_N_per_m": 373, "ligand's_intrinsic_charge_e": 0.05, "ligand's_Bader_charge_e": -0.62, "electronic_energy_to_part_the_unrelaxed_fragments_kJ_per_mol": 436, "their_relaxation_afterwards_kJ_per_mol": {"the rest": -8, "the ligand": 0}}, "ceilings_on_the_rate": {"method": "A rough ceiling, as no path was searched: the equilibrium constant, times the rate at which the two products would rejoin if every collision of hard spheres 5 Å across did so, and at most kT/h. A barrier to rejoining, a change of spin or the need to line up makes the real rate lower, perhaps by powers of ten. It's the forward rate alone, in the high-pressure limit, so a small molecule at a reactor's pressure can be far slower, and a surface far faster. The rates aren't checked against measurements, and an error of 10 kJ/mol changes one 8-fold at 300 °C. The methods share their entropies, whose error can be tenfold too, and isn't in the spread.", "200 °C": {"log10_of_the_rate_per_s": {"ωB97M-V": -30.4, "PBE0-D3(BJ)": -28.3, "r²SCAN-D4": -27.9, "ωB97M(2)": -30.2, "CCSD(T)": -29.9}, "spread_across_methods_in_powers_of_ten": 2.4, "in_ωB97M-V": {"set_by": "the products' parting", "ΔH_kJ_per_mol": 428, "log10_of_the_prefactor_of_exp(−ΔH/RT)_per_s": 16.9}}, "300 °C": {"log10_of_the_rate_per_s": {"ωB97M-V": -22.1, "PBE0-D3(BJ)": -20.4, "r²SCAN-D4": -20.1, "ωB97M(2)": -22.0, "CCSD(T)": -21.7}, "spread_across_methods_in_powers_of_ten": 2.0, "in_ωB97M-V": {"set_by": "the products' parting", "ΔH_kJ_per_mol": 429, "log10_of_the_prefactor_of_exp(−ΔH/RT)_per_s": 17.0}}, "400 °C": {"log10_of_the_rate_per_s": {"ωB97M-V": -16.3, "PBE0-D3(BJ)": -14.8, "r²SCAN-D4": -14.6, "ωB97M(2)": -16.2, "CCSD(T)": -16.0}, "spread_across_methods_in_powers_of_ten": 1.7, "in_ωB97M-V": {"set_by": "the products' parting", "ΔH_kJ_per_mol": 430, "log10_of_the_prefactor_of_exp(−ΔH/RT)_per_s": 17.1}}}, "species": [{"species": "BH2(SiH3)", "name": "(silyl)borane", "formula": "H5BSi", "spin": "singlet", "starts_relaxed": {"by the learned potential": 24, "by DFT, until clearly higher": 4}, "in_PBE0-D3(BJ)": {"bonds_to_the_centre": [{"ligand": "H", "count": 2, "distances_Å": {"B–H": 1.195}, "bond_order": 0.99, "relaxed_force_constant_N_per_m": 373, "ligand's_intrinsic_charge_e": 0.05}, {"ligand": "SiH3", "count": 1, "distances_Å": {"B–Si": 2.008}, "bond_order": 1.03, "relaxed_force_constant_N_per_m": 208, "ligand's_intrinsic_charge_e": 0.12}], "angles_degrees": {"H–B–H": [118], "H–B–Si": [121]}, "centre's_charge_e": {"intrinsic": -0.21, "Bader": 0.67}, "dipole_moment_D": 0.36, "highest_filled_level_eV": -8.46, "orbital_gap_eV": 5.98, "zero_point_energy_kJ_per_mol": 113.7, "entropy_at_298_K_J_per_mol_K": 272, "strongest_harmonic_infrared_bands_[cm⁻¹,km/mol]": [[877, 121], [918, 68], [2212, 173], [2586, 78], [2672, 84]], "atoms_Å": "B 0.000 0.000 0.000; H -0.595 1.029 -0.126; H 0.751 -0.095 0.924; Si -0.327 -1.547 -1.237; H 0.830 -2.473 -1.358; H -1.453 -2.310 -0.616; H -0.758 -1.142 -2.602"}}, {"species": "BH(SiH3)", "name": "hydrido(silyl)boron", "formula": "H4BSi", "spin": "doublet", "⟨S²⟩_in_ωB97M-V": 0.752, "starts_relaxed": {"by the learned potential": 24, "by DFT, until clearly higher": 3}, "in_PBE0-D3(BJ)": {"bonds_to_the_centre": [{"ligand": "H", "count": 1, "distances_Å": {"B–H": 1.188}, "bond_order": 0.99, "relaxed_force_constant_N_per_m": 388, "ligand's_intrinsic_charge_e": 0.05}, {"ligand": "SiH3", "count": 1, "distances_Å": {"B–Si": 1.973}, "bond_order": 1.08, "relaxed_force_constant_N_per_m": 209, "ligand's_intrinsic_charge_e": 0.13}], "angles_degrees": {"H–B–Si": [144]}, "centre's_charge_e": {"intrinsic": -0.18, "Bader": 0.02}, "centre's_intrinsic_spin_population": 0.98, "dipole_moment_D": 0.44, "highest_filled_level_eV": -5.88, "orbital_gap_eV": 3.15, "zero_point_energy_kJ_per_mol": 86.3, "entropy_at_298_K_J_per_mol_K": 270, "strongest_harmonic_infrared_bands_[cm⁻¹,km/mol]": [[878, 120], [951, 59], [2182, 148], [2213, 66], [2695, 62]], "atoms_Å": "B 0.000 0.000 0.000; H 0.128 -0.933 -0.724; Si -1.251 0.887 1.241; H -2.699 0.561 1.094; H -0.800 0.422 2.585; H -1.102 2.365 1.181"}}, {"species": "H", "name": "hydrogen atom", "formula": "H", "smiles": "[H]", "spin": "doublet", "⟨S²⟩_in_ωB97M-V": 0.75}], "run_times": ["search over shapes, conformers and spins, with the learned potential OrbMol-v2, 2 runs (6 to 7 atoms): 14 to 21 s each on 4 vCPUs (AMD EPYC).", "PBE0-D3(BJ) relaxations and vibrations, in the DFT code, 3 runs (1 to 7 atoms): 4 to 52 s each on 4 vCPUs (AMD EPYC, Intel Xeon).", "single points in four functionals, with PBE0's charges and bond orders, in the DFT code, 3 runs (1 to 7 atoms): 7 to 33 s each on 4 vCPUs (AMD EPYC, Intel Xeon).", "CCSD(T) in a triple-zeta basis, and MP2 in a quadruple-zeta one, in the DFT code, 3 runs (1 to 7 atoms): 2 to 19 s each on 4 vCPUs (AMD EPYC).", "PBE0-D3(BJ) single points of the two unrelaxed fragments, in the DFT code (6 atoms): 6 s on 4 vCPUs (AMD EPYC)."]}